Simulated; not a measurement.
{"formula": "Co3Cr4(PO4)6", "space_group": "P-1", "property": "lattice thermal conductivity", "of": {"temperature_K": 600}, "method": {"name": "the phonons' Boltzmann equation with three-phonon, four-phonon and isotope scattering but none by spins, and wave-like tunnelling between branches, on forces from r²SCAN+U", "program": "The DFT code, phono3py 4.13 and FourPhonon 1.3, with our own scripts for the force constants", "known_error": "In our test of r²SCAN near 300 K on 44 crystals that are bonded in three dimensions, it lay typically 13% above single crystals' measured values and 50% above polycrystals', and one in ten was off by a factor of 2. None of those was a metal or a magnet, or held hydrogen."}, "notes": ["The crystal is taken as perfectly ordered, and any mixing of its elements on one kind of site, as in a solid solution, would usually lower the conductivity, and greatly if their masses differ widely.", "The conductivity is a mean over directions, for the perfect lattice as it is at 0 K, whether or not that survives to this temperature.", "The force constants were fitted to the forces in 70 randomly displaced supercells, with Born charges found by perturbation theory with PBEsol+U, on the crystal as relaxed in that, with a U of 3.32 eV on Co and 2.8 eV on Cr.", "The forces are those of the antiferromagnetic state that was calculated, at 0 K. Heat that the spins carry is left out, and so is their scattering of phonons. That scattering would lower the lattice's part, above all where the spins are disordered. In our test at 300 K, MnF₂, MnO and MnTe, and NiO and Fe₂O₃ with a U, came out at 0.7 to 1.4 times their measured conductivities, but Cr₂O₃ at 3.4 times.", "The strongest bonds set the cubic forces' share, which says little of a loosely held atom.", "The carriers' medians are weighted by the heat that each mode carries, and that of the free path needn't be the product of the other two. These medians follow whichever modes still carry the heat, so more scattering can raise them.", "Branches are counted from the lowest at each wavevector.", "The phonons' mesh has 175 wavevectors, and a listed mode's share of the heat is that of all its equivalent wavevectors together. The modes nearest Γ also stand for the longer waves that the mesh misses, so their shares, and those of the lowest frequencies, depend on the mesh.", "Tunnelling between branches is in the conductivity, and is left out of the shares of the heat and of the medians.", "An element's sites are numbered in the order in which the structure lists them.", "The heat capacity and the diffusivity too are the vibrations' alone.", "Wavevectors q are in the reciprocal axes of the conventional cell.", "The remaining notes are on the crystal's structure and ground state.", "In our tests on oxides, the gap in r²SCAN with a U missed measured ones by 0.5 eV on average, and was about as often too wide as too narrow.", "r²SCAN+U can choose the wrong magnetic order, or give one to a crystal that really has none."], "values": {"conductivity_W_per_m_K": 3.2, "conductivity_by_axis_W_per_m_K": {"a": 3.5, "b": 3.1, "c": 3.2}, "principal_conductivities_W_per_m_K": [3.0, 3.1, 3.5], "isotopically_pure_conductivity_W_per_m_K": 3.2, "conductivity_in_100_nm_grains_W_per_m_K": 2.6, "conductivity_by_axis_within_one_100_nm_grain_W_per_m_K": {"a": 2.9, "b": 2.5, "c": 2.6}, "frequency_below_which_heat_is_carried_in_100_nm_grains_cm-1": {"50%": 77, "90%": 265}, "percent_of_heat_by_the_lowest_three_branches_in_100_nm_grains": 71, "lattice_thermal_diffusivity_mm2_per_s": 0.97, "isochoric_heat_capacity_MJ_per_m3_K": 3.31, "heat_carriers": {"median_free_path_nm": 24, "median_speed_km_per_s": 3.9, "median_lifetime_ps": 5.3, "percent_of_heat_capacity_that_carries_half_the_heat": 0.37}, "frequency_below_which_heat_is_carried_cm-1": {"50%": 72, "90%": 229}, "percent_of_heat_by_frequency_cm-1": {"0 to 50": 27, "50 to 100": 50, "100 to 150": 7, "150 to 200": 4, "200 to 250": 3, "250 to 300": 3, "300 to 350": 2, "over 350": 4}, "percent_of_heat_by_branch": {"1": 28, "2": 30, "3": 20, "4": 2, "5": 1, "6": 1, "7 to 111": 19}, "modes_that_carry_the_most_heat": [{"branch": 3, "at": "q = (1/7, 0, 0)", "equivalent_wavevectors": 2, "frequency_cm-1": 69, "speed_km_per_s": 7.9, "lifetime_ps": 6.3, "percent_of_heat": 3.3}, {"branch": 3, "at": "q = (1/7, 0, −1/5)", "equivalent_wavevectors": 2, "frequency_cm-1": 77, "speed_km_per_s": 8.0, "lifetime_ps": 6.0, "percent_of_heat": 3.2}, {"branch": 3, "at": "q = (0, 1/5, 0)", "equivalent_wavevectors": 2, "frequency_cm-1": 71, "speed_km_per_s": 7.1, "lifetime_ps": 6.0, "percent_of_heat": 2.8}, {"branch": 1, "at": "q = (0, 0, 1/5)", "equivalent_wavevectors": 2, "frequency_cm-1": 32, "speed_km_per_s": 3.9, "lifetime_ps": 22, "percent_of_heat": 2.7}, {"branch": 2, "at": "q = (0, 0, 1/5)", "equivalent_wavevectors": 2, "frequency_cm-1": 38, "speed_km_per_s": 4.6, "lifetime_ps": 15, "percent_of_heat": 2.5}, {"branch": 1, "at": "q = (0, 1/5, 0)", "equivalent_wavevectors": 2, "frequency_cm-1": 36, "speed_km_per_s": 3.9, "lifetime_ps": 18, "percent_of_heat": 2.5}, {"branch": 2, "at": "q = (1/7, 0, −1/5)", "equivalent_wavevectors": 2, "frequency_cm-1": 41, "speed_km_per_s": 4.7, "lifetime_ps": 13, "percent_of_heat": 2.4}, {"branch": 2, "at": "q = (1/7, 0, 0)", "equivalent_wavevectors": 2, "frequency_cm-1": 37, "speed_km_per_s": 4.8, "lifetime_ps": 12, "percent_of_heat": 2.4}], "heat_capacity_weighted_anharmonic_linewidth_percent_of_frequency": 3.0, "cubic_forces_at_classical_thermal_displacements_percent_of_harmonic": 18, "four_phonon_percent_of_heat_carrying_phonons_scattering": 13, "tunnelling_percent_of_conductivity": 24}, "structure": {"cell": {"a": 6.296, "b": 7.875, "c": 9.274, "alpha": 105.27, "beta": 108.17, "gamma": 101.89}, "sites": [["Co", "1a", 0, 0, 0], ["Co", "2i", 0.2982, 0.814, 0.2956], ["Cr", "2i", 0.05, 0.7155, 0.5233], ["Cr", "2i", 0.3807, 0.4586, 0.1086], ["P", "2i", 0.0953, 0.5963, 0.8337], ["P", "2i", 0.22, 0.1462, 0.7655], ["P", "2i", 0.3905, 0.2352, 0.3665], ["O", "2i", 0.0083, 0.1847, 0.6544], ["O", "2i", 0.0714, 0.548, 0.6543], ["O", "2i", 0.1212, 0.7925, 0.9171], ["O", "2i", 0.1204, 0.5351, 0.16], ["O", "2i", 0.2076, 0.9467, 0.7028], ["O", "2i", 0.2205, 0.2003, 0.9399], ["O", "2i", 0.2474, 0.2875, 0.4652], ["O", "2i", 0.2657, 0.0374, 0.2373], ["O", "2i", 0.3159, 0.5428, 0.9185], ["O", "2i", 0.3709, 0.7595, 0.5087], ["O", "2i", 0.4459, 0.3699, 0.283], ["O", "2i", 0.4517, 0.2679, 0.7693]], "relaxed_in": "r²SCAN+U (U = 2.3 eV on Co and 1 eV on Cr)", "starting_structure": "a calculated one from the Materials Project"}, "ground_state": {"method": "r²SCAN+U", "program": "dft", "energy_above_hull_meV_per_atom": 0, "magnetic_order": "antiferromagnetic"}, "notes_on_the_results": {"notes": ["The direction of the lowest principal value lies 21° from the normal to a and b.", "The conductivity would be 15% higher without four-phonon scattering, and unchanged in the relaxation-time approximation.", "Our own correction for the longest sound waves, which phono3py's mesh samples poorly, gives 15% of the conductivity.", "The grains' walls are taken to scatter every phonon. The conductivity in grains includes 0.78 W/(m K) of tunnelling, which was calculated again with the walls' scattering added to the modes' widths. The values by axis within one grain include tunnelling.", "Tunnelling isn't calculated again for the mean values without four-phonon scattering and with one isotope of each element, but is held at 0.78 W/(m K).", "By the fitted force constants, the lowest optical mode at Γ is 116 cm⁻¹, with 53% of its kinetic energy on O (18% on O11) and 29% on Co (29% on Co2); and the lowest mode of the waves that double the cell, at q = (0, 0, 1/2), is 74 cm⁻¹, moving the atoms mostly along a, with 42% of its kinetic energy on O, 22% on Cr (20% on Cr1), 20% on P (10% on P3) and 17% on Co (17% on Co2). A mode can be low because its atoms are heavy, so these shares needn't show which atom is held most loosely.", "A separate calculation of its harmonic spectrum, by frozen waves, found no imaginary mode at its own wavevectors."]}, "run_times": {"this_property": ["Drawing of randomly displaced supercells: 24 s on 4 vCPUs (AMD EPYC).", "r²SCAN+U single point, 74 runs (spin-polarised): from 60 s (222 atoms, 1 k-point) to 9.4 min (296 atoms, 1 k-point) on 16 vCPUs (AMD EPYC), summing to 4.7 h.", "PBEsol+U single point, 3 runs (74 atoms, spin-polarised): from 20 s (12 k-points) to 1.8 min (60 k-points) on 16 vCPUs (AMD EPYC), summing to 2.6 min.", "PBEsol+U search for the lowest filling of the orbitals (74 atoms, 4 k-points, spin-polarised, light settings): 3.0 min on 16 vCPUs (AMD EPYC).", "PBEsol+U relaxation (74 atoms, 12 k-points, spin-polarised, 6 steps): 34 s on 16 vCPUs (AMD EPYC).", "PBEsol+U single point with band energies, 2 runs (74 atoms, 60 k-points, spin-polarised): 2.0 min (bands at 24 k-points) and 3.4 min (bands at 90 k-points) on 16 vCPUs (AMD EPYC).", "PBEsol+U DFPT permittivity and Born charges with their ground state (74 atoms, 24 k-points, further k-points of its own for the field's response, spin-polarised): 27 min on 16 vCPUs (AMD EPYC).", "phono3py and FourPhonon, phonon Boltzmann transport with three-phonon scattering and randomly sampled four-phonon processes, after a fit of force constants to given forces (37 atoms, 175 three-phonon q-points): 50 min on 32 vCPUs (AMD EPYC).", "Together these used 112 vCPU-hours."]}}